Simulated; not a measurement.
{"formula": "Cs2TiF6", "space_group": "P-3m1", "property": "dielectric response", "method": {"name": "r²SCAN perturbation theory, at 0 K", "program": "dft", "known_error": "In our tests against measurements, in r²SCAN, electronic permittivities under 5, in transition metals' compounds, were typically 10% off (4 crystals), and static ones under 20 were 4% off (85, mostly measured at room temperature)."}, "notes": ["The indices and the reflectance, at normal incidence, hold well below the gap and above the vibrations, and the polarisability is by Clausius and Mossotti's relation. A single permittivity is a mean over directions, and the single index and the reflectance follow from the mean electronic permittivity. The principal indices are listed lowest first, and the birefringence is their spread.", "Tensors have x along a and y in the plane of a and b, and a Born tensor is that of the atom at its site's listed position, with a row for each direction of the field.", "The listed frequencies are harmonic, at Γ and transverse, with each degenerate set given once. Stability away from Γ wasn't calculated.", "The remaining notes are on the crystal's structure and ground state.", "The gap of a halide in r²SCAN is typically 25 to 35% too narrow, by our tests."], "caution": "The crystal's structure or ground state is in some doubt; see the notes after the results.", "values": {"static_permittivity": 7.09, "electronic_permittivity": 2.36, "ionic_permittivity": 4.73, "refractive_index": 1.54, "principal_refractive_indices": [1.517, 1.545, 1.545], "birefringence": 0.029, "reflectance_below_the_gap": 0.045, "electronic_polarisability_Å3_per_formula_unit": 12.4, "static_permittivity_tensor": [[6.9, 0, 0], [0, 6.9, 0], [0, 0, 7.48]], "electronic_permittivity_tensor": [[2.39, 0, 0], [0, 2.39, 0], [0, 0, 2.3]], "born_charges_e": [{"site": "Cs", "mean": 1.39, "tensor": [[1.43, 0, 0], [0, 1.43, 0], [0, 0, 1.3]]}, {"site": "Ti", "mean": 4.3, "tensor": [[4.41, 0, 0], [0, 4.41, 0], [0, 0, 4.09]]}, {"site": "F", "mean": -1.18, "tensor": [[-1.39, 0.31, 0.51], [0.31, -1.03, -0.29], [0.51, -0.29, -1.12]]}], "infrared_active_frequencies_cm-1": [73, 96, 159, 253, 289, 538, 558], "permittivity_that_each_adds": [1.37, 2.3, 0.02, 0.1, 0.17, 0.25, 0.52], "other_optical_frequencies_cm-1": [57, 69, 86, 99, 187, 278, 279, 454, 589], "highest_polar_longitudinal_frequency_cm-1": 647}, "structure": {"cell": {"a": 6.206, "c": 4.979}, "sites": [["Cs", "2d", "1/3", "2/3", 0.3003], ["Ti", "1a", 0, 0, 0], ["F", "6i", 0.1447, 0.8553, 0.7885]], "relaxed_in": "r²SCAN", "starting_structure": "a measured one from the Crystallography Open Database"}, "ground_state": {"method": "r²SCAN", "program": "dft", "energy_above_hull_meV_per_atom": 0, "magnetic_order": "none"}, "notes_on_the_results": {"notes": ["Of the 4.73 that the ions add to the mean permittivity, 2.30 comes from the vibration at 96 cm⁻¹ (kinetic energy 49% F, 37% Cs and 14% Ti), 1.37 from that at 73 cm⁻¹ (45% F, 38% Cs and 17% Ti) and 0.52 from that at 558 cm⁻¹ (52% F and 48% Ti). The polar vibrations' mean frequency, weighted by what each adds and taken over inverse squares, is 96 cm⁻¹.", "The lowest optical vibration's kinetic energy is 100% Cs, and the highest one's 100% F.", "The structure's symmetry forbids piezoelectricity.", "The remaining notes are on the crystal's structure and ground state.", "Learned potentials relaxed some other structures of this formula and put them higher, and DFT didn't calculate them, so one may still be lower."]}, "run_times": {"this_property": ["r²SCAN DFPT Γ-point phonons, permittivity and Born charges with their ground state (9 atoms, 80 k-points, further k-points of its own for the field's response): 9 s on 16 vCPUs (AMD EPYC)."]}}